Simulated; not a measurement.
{"formula": "NaMoF4", "space_group": "P2_1/c", "property": "effective masses", "method": {"name": "r²SCAN+U without spin–orbit coupling or phonons, as the bare bands' conductivity masses, averaged over each edge's carriers at 300 K", "program": "The DFT code and BoltzTraP2 26.3.1"}, "notes": ["A carrier's mass is the harmonic mean over directions.", "The distance to the next band is the least at one k-point, among the states within 0.1 eV of the edge.", "The moments are held in their order, which a real crystal may have lost at 300 K. Another order, even of nearly the same energy, can halve or double a heavy mass.", "Values are capped at 50 mₑ. A heavier mass is only rough, and the interpolation's noise can make it far too light.", "These masses can depend strongly on the U, and with the same U two codes differed by a quarter in one of our tests. Real carriers in such a crystal may hop as small polarons, which are left out.", "Coordinates of k are in the reciprocal axes of the conventional cell.", "The remaining notes are on the crystal's structure and ground state.", "The gap in r²SCAN+U may be too narrow, but a U on Mo or W can also open a gap in a crystal that is really a metal.", "r²SCAN+U can choose the wrong magnetic order, or give one to a crystal that really has none."], "caution": "Some of these results are doubtful; see the notes after them.", "values": {"electron_mass_mₑ": 2.0, "electron_masses_by_direction_mₑ": {"along c": 0.69, "along b": "over 50", "normal to the bc plane": "over 50"}, "electron_density_of_states_mass_mₑ": 7.2, "effective_density_of_conduction_states_at_300_K_per_cm3": 4.9e+20, "conduction_bottom_at": "zone-boundary point k = (0, 0.5, 0)", "distance_to_the_next_conduction_band_of_its_spin_eV": 0.38, "hole_mass_mₑ": 4.1, "hole_masses_by_direction_mₑ": {"along c": 1.4, "along b": "over 50", "normal to the bc plane": "over 50"}, "hole_density_of_states_mass_mₑ": 12, "effective_density_of_valence_states_at_300_K_per_cm3": 1.1e+21, "valence_top_at": "zone-boundary point k = (0.5, 0.5, 0)", "distance_to_the_next_valence_band_of_its_spin_eV": 0.04}, "structure": {"cell": {"a": 7.949, "b": 5.56, "c": 7.712, "beta": 99.43}, "sites": [["Na", "4e", 0.1533, 0.2412, 0.3565], ["Mo", "4e", 0.3293, 0.7453, 0.1938], ["F", "4e", 0.1051, 0.5762, 0.192], ["F", "4e", 0.2106, 0.0504, 0.1043], ["F", "4e", 0.3264, 0.6041, 0.9419], ["F", "4e", 0.4354, 0.0796, 0.805]], "relaxed_in": "r²SCAN+U (U = 2.7 eV on Mo)", "starting_structure": "a guess, made by putting other elements into another crystal's structure, and relaxing or resizing it with learned potentials"}, "ground_state": {"method": "r²SCAN+U", "program": "dft", "energy_above_hull_meV_per_atom": 0, "magnetic_order": "antiferromagnetic"}, "notes_on_the_results": {"notes": ["Electrons, whose edge lies at the zone-boundary point k = (0, 0.5, 0): 0.69 mₑ along c, 51 along b and 330 normal to the bc plane, with a harmonic mean of 2.04. Their density-of-states mass, with all bands and valleys, is 7.21 mₑ. At the edge's own wavevector, the next band of its spin lies 0.46 eV higher. Among the states within 0.1 eV of the edge, that vertical distance falls to about 0.38 eV.", "The valence band comes within 0.02 eV of its top at the zone-boundary point k = (0, 0.5, 0) too.", "Holes, whose edge lies at the zone-boundary point k = (0.5, 0.5, 0): 1.35 mₑ along c, over 1300 along b and over 1300 normal to the bc plane, with a harmonic mean of 4.06. Their band comes within 0.02 eV of that edge at the zone-boundary point k = (0, 0.5, 0), where the gap counts as direct. Their density-of-states mass, with all bands and valleys, is 12.2 mₑ. At the edge's own wavevector, the next band of its spin lies 0.14 eV lower. Among the states within 0.1 eV of the edge, that vertical distance falls to about 0.04 eV.", "HSE06 puts the conduction bottom at zone-boundary point k = (0.5, 0, 0), so the electrons' masses may differ from these.", "HSE06 puts the valence top at zone-boundary point k = (0.5, 0, 0), so the holes' masses may differ from these.", "The remaining notes are on the crystal's structure and ground state.", "The crystal's relaxation moved far from the starting structure."], "on_the_method": {"known_error": "We have no test on magnets or on bands as narrow as its holes', whose masses depend strongly on the functional and the U, and whose real carriers often hop as small polarons."}}, "run_times": {"this_property": ["r²SCAN+U single point with band energies, 5 runs (24 atoms, 120 k-points, spin-polarised): from 97 s (bands at 52 k-points) to 5.1 min (bands at 320 k-points) on 16 vCPUs (Intel Xeon), summing to 16 min.", "BoltzTraP2, band interpolation and Boltzmann transport (24 atoms, 16 bands, 566 irreducible k-points): 13 s on 4 vCPUs (AMD EPYC).", "Together these used 4.3 vCPU-hours."]}}